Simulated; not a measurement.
{"formula": "Fe5CoIr6", "space_group": "C2/m", "property": "magnetocrystalline anisotropy and orbital moments", "method": {"name": "r²SCAN with spin–orbit coupling, in the projected form, by second variation, summed by tetrahedra, without the spins' canting", "program": "dft", "known_error": "On 20 ferromagnetic metals in our tests, given their measured structures and orders, it had the measured easy direction for 16 and the anisotropy constant within a factor of two for 10, but another order can reverse its sign. r²SCAN has no unique form for spins that can tilt. On 60 random magnets with small cells, in the DFT code but with smearing, older PAW data and coarser k-meshes, the spin–orbit part in its multicollinear form, which we trust less, differed from the projected form's by a median of 21%, and had the other sign for 6."}, "notes": ["With so heavy an element, second variation can be a third off a self-consistent result.", "The anisotropy is for 0 K, and includes the dipolar energy. We haven't tested the orbital moments against measurements.", "The remaining notes are on the crystal's structure and ground state.", "r²SCAN puts the magnetic metals Cr, Fe and Co too low in energy beside many of their compounds, so one that has been made can seem unstable, most of all where that element is among its competing phases.", "r²SCAN can give a metal moments that are too large, or that the real one lacks, and can choose the wrong order."], "values": {"anisotropy_constant_MJ_per_m3": 0.54, "anisotropy_energy_meV_per_magnetic_atom": 0.09, "easy_axis": "[−0.49 0 1]", "hard_axis": "[0.25 0 1]", "direction_is_clear_of_the_k_point_error": true, "orbital_moments_μB": {"spins along [−0.49 0 1]": {"Fe1": 0.082, "Fe2": 0.084, "Fe3": 0.083, "Co": 0.077, "Ir1": 0.035, "Ir2": 0.018}, "spins along b": {"Fe1": 0.086, "Fe2": 0.086, "Fe3": 0.081, "Co": 0.078, "Ir1": 0.038, "Ir2": 0.017}}}, "structure": {"cell": {"a": 13.062, "b": 5.558, "c": 4.413, "beta": 97.33}, "sites": [["Fe", "2a", 0, 0, 0], ["Fe", "4i", 0.1671, 0, 0.6671], ["Fe", "4i", 0.333, 0, 0.3323], ["Co", "2b", 0, 0.5, 0], ["Ir", "4h", 0, 0.2503, 0.5], ["Ir", "8j", 0.1667, 0.2503, 0.1673]], "relaxed_in": "r²SCAN", "starting_structure": "a calculated one from the Alexandria database"}, "ground_state": {"method": "r²SCAN", "program": "dft", "energy_above_hull_meV_per_atom": 35, "magnetic_order": "ferrimagnetic"}, "notes_on_the_results": {"notes": ["In the calculated order, spins are opposed in all of the Fe2–Fe3 pairs at 2.78 Å and in all of the Co–Fe1 pairs at 2.78 Å. An element's sites are numbered as they come in the structure. The real crystal's pattern can be another.", "Spin–orbit coupling is added to the collinear state by second variation. In r²SCAN the spin moments within atomic spheres are Fe1 3.13, Fe2 −3.20, Fe3 3.16, Co −2.29, Ir1 −0.07, Ir2 −0.04 μB. The magnetic atoms are taken to be those of Fe1, Fe2, Fe3 and Co.", "The easiest direction is [−0.49 0 1]. Spins along b cost 0.090 meV per magnetic atom more, and along [0.25 0 1], the hardest, 1.147. The barrier between the first two is K = 0.54 MJ/m³, to within about 0.08 from the k-points and how they are summed.", "In meV per magnetic atom, the energy along b less that along [−0.49 0 1] is made of +0.103 from spin–orbit coupling in second variation with smearing, −0.013 from removing the smearing and +0.000 from the dipolar fields between the atoms (without a sample's shape). Half the change in each element's spin–orbit energy is Fe −0.010, Co −0.002, Ir +0.138. That splits what two elements cause together equally between them, and would add up to the first part if second order were exact.", "Orbital moments are means over a site's atoms, projected on orthogonalised (Löwdin) atomic orbitals, in second variation, and positive where parallel to the atom's spin.", "The dipolar part is summed over the spin density of the run without spin–orbit coupling. It leaves out each atom's field on itself, taking an atom to be all the points that lie nearest to it.", "In its projected form, r²SCAN sees the spin density only along the direction that is being tested, so a tilt of the spins away from that direction has no exchange field. Symmetry lets the spins cant when they lie along some of these directions. The projected form leaves out the energy of that canting, which can exceed the whole anisotropy, and reverse its sign.", "The finest k-mesh has 8,100 points. The directions' energies are summed on it by tetrahedra, which have no smearing but converge more slowly with the k-mesh. The density, the spin and orbital moments and the elements' shares have a Gaussian smearing of 0.1 eV. The PAW data and the cutoff, of 627 eV, are the defaults of the DFT code."]}, "run_times": {"this_property": ["r²SCAN single point (12 atoms, 300 k-points, spin-polarised): 55 s on 8 vCPUs (Intel Xeon).", "NumPy and SciPy, dipolar sum over the spin density: 5 s on 8 vCPUs (Intel Xeon).", "r²SCAN single point with force-theorem magnetic anisotropy, continued from the converged state, 3 runs (12 atoms, 300 k-points, spin-polarised): from 2.0 min to 22 min (8,100-point k-mesh for the non-self-consistent bands) on 8 vCPUs (Intel Xeon), summing to 32 min.", "Together these used 4.3 vCPU-hours."]}}